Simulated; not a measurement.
{"formula": "LaZn3Ga2", "space_group": "C2/m", "property": "electric field gradients and quadrupole couplings", "method": {"name": "r²SCAN", "program": "dft", "known_error": "In our tests on 74 crystals, 83 quadrupole couplings of various elements lay typically 10% from the measured ones, and within 25% four times in five, though small ones can be far off."}, "notes": ["The gradients are for atoms at rest. Vzz is the tensor's principal value of largest size. A coupling is the size of eQVzz/h, for the isotope's tabulated quadrupole moment Q (Stone, IAEA, INDC(NDS)-0833, 2021). A site's number counts its element's sites in the structure's order."], "caution": "Some of these results are doubtful; see the notes after them.", "values": {"sites": {"La": {"Vzz_1e21_V_per_m2": 2.15, "asymmetry": 0.22, "isotope": "139La", "quadrupole_coupling_size_MHz": 10.7, "highest_NQR_line_MHz": 2.29}, "Zn1": {"Vzz_1e21_V_per_m2": 3.46, "asymmetry": 0.87, "isotope": "67Zn", "quadrupole_coupling_size_MHz": 10.2, "highest_NQR_line_MHz": 2.75}, "Zn2": {"Vzz_1e21_V_per_m2": 2.3, "asymmetry": 0.95, "isotope": "67Zn", "quadrupole_coupling_size_MHz": 6.77, "highest_NQR_line_MHz": 1.8}, "Zn3": {"Vzz_1e21_V_per_m2": 4.5, "asymmetry": 0.79, "isotope": "67Zn", "quadrupole_coupling_size_MHz": 13.3, "highest_NQR_line_MHz": 3.64}, "Ga1": {"Vzz_1e21_V_per_m2": 1.71, "asymmetry": 0.35, "Vzz_axis": "at 57° to its shortest bond (to Zn)", "isotope": "69Ga", "quadrupole_coupling_size_MHz": 7.09, "highest_NQR_line_MHz": 3.61}, "Ga2": {"Vzz_1e21_V_per_m2": 1.42, "asymmetry": 0.46, "Vzz_axis": "towards a neighbouring Ga", "isotope": "69Ga", "quadrupole_coupling_size_MHz": 5.87, "highest_NQR_line_MHz": 3.03}}}, "structure": {"cell": {"a": 15.541, "b": 4.211, "c": 7.632, "beta": 114.83}, "sites": [["La", "4i", 0.1508, 0, 0.0778], ["Zn", "4i", 0.0314, 0, 0.3684], ["Zn", "4i", 0.3149, 0, 0.5486], ["Zn", "4i", 0.3998, 0, 0.3113], ["Ga", "4i", 0.1918, 0, 0.6892], ["Ga", "4i", 0.4794, 0, 0.8249]], "relaxed_in": "r²SCAN", "starting_structure": "a calculated one from the Alexandria database"}, "ground_state": {"method": "r²SCAN", "program": "dft", "energy_above_hull_meV_per_atom": 65, "magnetic_order": "none"}, "notes_on_the_results": {"notes": ["At Ga2, a coarser mesh of k-points changes the gradient by 5%.", "By Löwdin's projections, Ga1's p orbital along the axis of Vzz holds 1.03 electrons, and the two across it 1.07 each on average; Ga2's p orbital along the axis of Vzz holds 0.97 electrons, and the two across it 1.02 each on average. These counts move charge from anions to cations, so they compare only between sites with like neighbours, and to about 0.03 electron. In our tests an imbalance of under 0.2 electron followed the gradient poorly.", "At La, Zn1, Zn2 and Zn3, a coarser mesh of k-points may change the gradient by up to a quarter, or by 0.04 × 10²¹ V/m² where it is small.", "Where the asymmetry is near 1, Vzz's sign and axis say little."]}, "run_times": {"this_property": ["r²SCAN single point with electric field gradients, 2 runs (12 atoms): 17 s (432 k-points) and 29 s (800 k-points) on 16 vCPUs (AMD EPYC).", "r²SCAN single point (12 atoms, 432 k-points): 25 s on 16 vCPUs (AMD EPYC).", "Together these used 19 vCPU-minutes."]}}